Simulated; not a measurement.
{"formula": "LiFe2F6", "space_group": "P4_2nm", "property": "lattice thermal conductivity", "of": {"temperature_K": 600}, "method": {"name": "the phonons' Boltzmann equation with three-phonon, four-phonon and isotope scattering but none by spins, and wave-like tunnelling between branches, on forces from r²SCAN+U", "program": "The DFT code, phono3py 4.13 and FourPhonon 1.3, with our own scripts for the force constants", "known_error": "In our tests near 300 K, some in PBEsol, crystals that were too anharmonic for this method or had imaginary modes came out at 0.3 to 4 times the measured value."}, "notes": ["The forces are those of the antiferromagnetic state that was calculated, at 0 K. Heat that the spins carry is left out, and so is their scattering of phonons. That scattering would lower the lattice's part, above all where the spins are disordered. In our test at 300 K, MnF₂, MnO and MnTe, and NiO and Fe₂O₃ with a U, came out at 0.7 to 1.4 times their measured conductivities, but Cr₂O₃ at 3.4 times.", "An element's sites are numbered in the order in which the structure lists them.", "Wavevectors q are in the reciprocal axes of the conventional cell.", "The remaining notes are on the crystal's structure and ground state.", "In our tests on five chlorides and bromides, the gap in r²SCAN with a U was up to 1.5 eV too narrow. We have tested no fluoride, whose gap may be several eV too narrow.", "r²SCAN+U can choose the wrong magnetic order, or give one to a crystal that really has none."], "caution": "Some of these results are doubtful; see the notes after them.", "structure": {"cell": {"a": 4.666, "c": 9.287}, "sites": [["Li", "2a", 0, 0, 0], ["Fe", "2a", 0, 0, 0.3301], ["Fe", "2a", 0, 0, 0.6624], ["F", "4c", 0.1986, 0.1986, 0.5072], ["F", "4c", 0.1952, 0.1952, 0.8222], ["F", "4c", 0.2074, 0.2074, 0.1606]], "relaxed_in": "r²SCAN+U (U = 2.5 eV on Fe)", "starting_structure": "a measured one from the Crystallography Open Database"}, "values": {"conductivity_W_per_m_K": null}, "ground_state": {"method": "r²SCAN+U", "program": "dft", "energy_above_hull_meV_per_atom": 0, "magnetic_order": "antiferromagnetic"}, "notes_on_the_results": {"notes": ["Those differ slightly, which adds to the error of any difference between the runs, and can by itself fail a check.", "The conductivity isn't settled, since in displacements as large as thermal motion's at 600 K the cubic forces are 32.1% of the harmonic ones, and we trust force constants of the lattice at rest only up to 30%. The fitted force constants give no imaginary phonon.", "Its phonons' widths are on average 9.5% of their frequencies, where we trust this perturbation theory only up to 8%. Without four-phonon scattering, whose calculated rates are unsure once they are so high, the mean width would be 6.4%. The solution itself came to 1.90 W/(m K), as a mean over directions. That and the figures below may be far off, and count as no values. In our tests, crystals that were too anharmonic mostly came out at 0.4 to 0.9 times their measured conductivities, but CuI at 4 times. The force constants were fitted to the forces in 78 randomly displaced supercells, with Born charges found by perturbation theory with PBEsol+U, on the crystal as relaxed in that, with a U of 3.5 eV on Fe.", "By direction, the solution came to 2.01 W/(m K) in the plane of a and b, and 1.70 along c.", "The heat capacity is 3.52 MJ/(m³ K). In displacements as large as classical thermal motion's, the cubic forces are 32% of the harmonic ones. The strongest bonds set that figure, which says little of a loosely held atom. Over all the modes, most of which carry little heat, the phonons' widths are on average 9.5% of their frequencies, and would be 6.4% without four-phonon scattering. Four-phonon collisions make 17% of the scattering of those that carry the heat.", "Half of the heat is carried by phonons below 70 cm⁻¹, and nine tenths below 178, in a spectrum that reaches 576. Half is carried by free paths of over 4.9 nm, in modes that hold 1.1% of the heat capacity. Half is carried by phonons that are faster than 2.7 km/s, and half by those that live longer than 1.6 ps. These medians follow whichever modes still carry the heat, so more scattering can raise them.", "By frequency, in steps of 50 cm⁻¹ from zero, the shares of the heat are 31, 43, 13, 5, 2 and 1%, with 4% above 300. By branch, counted from the lowest at each wavevector, the first 6 carry 31, 19, 16, 4, 3 and 4%, and the other 48 together 22%.", "These are the 8 modes with the largest shares of the heat on this mesh of 405 wavevectors, each with its number of equivalent wavevectors, its frequency, speed and lifetime, and their joint share: branch 3 at q = (1/9, 0, 0), ×4, 42 cm⁻¹, 5.1 km/s, 5.5 ps, 4.8%; branch 1 at q = (1/9, 0, 1/5), ×8, 32 cm⁻¹, 2.9 km/s, 10 ps, 4.6%; branch 1 at q = (1/9, 0, 0), ×4, 23 cm⁻¹, 2.8 km/s, 12 ps, 3.1%; branch 3 at q = (1/9, 0, 1/5), ×8, 58 cm⁻¹, 5.0 km/s, 2.2 ps, 3.0%; branch 1 at q = (2/9, 1/9, 1/5), ×16, 52 cm⁻¹, 3.0 km/s, 3.5 ps, 2.5%; branch 2 at q = (1/9, 0, 1/5), ×8, 39 cm⁻¹, 3.7 km/s, 2.7 ps, 2.1%; branch 2 at q = (1/9, 0, 0), ×4, 34 cm⁻¹, 4.1 km/s, 3.5 ps, 1.9%; branch 1 at q = (1/9, 1/9, 1/5), ×8, 33 cm⁻¹, 2.5 km/s, 6.1 ps, 1.9%. The modes nearest Γ also stand for the longer waves that the mesh misses, so their shares, and those of the lowest frequencies, depend on the mesh. The four-phonon rates are sampled at random, so the lifetime and share of a mode that is scattered mostly that way can be far off.", "It would be 14% higher without four-phonon scattering, the same with one isotope of each element, and the same by relaxation times, which treat every collision as resisting the flow. Tunnelling between modes gives 38% of it, or 0.73 W/(m K), which is left out of the shares of the heat above. Our own correction for the longest sound waves, which phono3py's mesh samples poorly, gives 8% of the conductivity. In grains of 100 nm, whose walls scatter every phonon, it is 1.79 W/(m K), or 94% as much. That includes 0.73 W/(m K) of tunnelling, which was calculated again with the walls' scattering added to the modes' widths. Of the heat in those grains, tunnelling aside, half is carried below 76 cm⁻¹ and nine tenths below 187, and the lowest three branches carry 64%. With tunnelling, the conductivity within such a grain is 1.89 W/(m K) along a, 1.89 along b and 1.59 along c. Tunnelling isn't calculated again for the mean values without four-phonon scattering and with one isotope of each element, but is held at 0.73 W/(m K).", "By the fitted force constants, the lowest optical mode at Γ is 63 cm⁻¹, moving the atoms mostly perpendicular to c, with 100% of its kinetic energy on F (40% on F3 and 30% on F1); and the lowest mode of the waves that double the cell, at Z, is 45 cm⁻¹, moving the atoms mostly perpendicular to c, with 52% of its kinetic energy on Fe (27% on Fe2 and 25% on Fe1) and 46% on F (17% on F3 and 14% on F1). A mode can be low because its atoms are heavy, so these shares needn't show which atom is held most loosely.", "At 600 K its phonons are strongly damped. Heat then also shifts their frequencies, which is left out, and can change the value by a third or more.", "A separate calculation of its harmonic spectrum, by frozen waves, found no imaginary mode at its own wavevectors."]}, "run_times": {"this_property": ["Drawing of randomly displaced supercells: 2 s on 4 vCPUs (AMD EPYC).", "r²SCAN+U single point, 76 runs (spin-polarised): from 33 s (54 atoms, 12 k-points) to 6.4 min (90 atoms, 8 k-points) on 16 vCPUs, summing to 2.0 h.", "r²SCAN+U single point, with its SCF unconverged, 4 runs (spin-polarised): from 5.9 min (72 atoms, 2×2×2 k-mesh) to 17 min (90 atoms, 8 k-points) on 16 vCPUs (AMD EPYC), summing to 48 min.", "r²SCAN+U single point, 4 runs (spin-polarised): from 26 min (72 atoms, 2×2×2 k-mesh) to 32 min (90 atoms, 8 k-points) on 32 vCPUs, summing to 1.9 h.", "r²SCAN+U single point, 2 runs (90 atoms, spin-polarised): 12 min (8 k-points) and 29 min (12 k-points) on 16 vCPUs.", "PBEsol+U single point, 4 runs (18 atoms, spin-polarised): from 10 s (32 k-points, light settings) to 17 s (48 k-points) on 4 vCPUs (AMD EPYC), summing to 55 s.", "PBEsol+U single point (18 atoms, 256 k-points, spin-polarised): 27 s on 16 vCPUs (AMD EPYC).", "PBEsol+U search for the lowest filling of the orbitals, 2 runs (18 atoms, 16 k-points, spin-polarised, light settings): 10 to 47 s each on 4 vCPUs (AMD EPYC).", "PBEsol+U relaxation, 2 runs (18 atoms, spin-polarised): 14 s (192 k-points, 2 steps) and 25 s (100 k-points, 9 steps) on 16 vCPUs (AMD EPYC).", "PBEsol+U single point with band energies, 2 runs (18 atoms, 192 k-points, spin-polarised): 20 s (bands at 45 k-points) and 26 s (bands at 106 k-points) on 16 vCPUs (AMD EPYC).", "PBEsol+U DFPT permittivity and Born charges with their ground state (18 atoms, 144 k-points, 576-point k-mesh for the field's response in a reduced basis, spin-polarised): 6.9 min on 16 vCPUs (AMD EPYC).", "phono3py and FourPhonon, phonon Boltzmann transport with three-phonon scattering and randomly sampled four-phonon processes, after a fit of force constants to given forces (18 atoms, 405 three-phonon q-points): 3.0 min on 16 vCPUs (AMD EPYC).", "Together these used 121 vCPU-hours."]}}